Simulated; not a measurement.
{"series": "dissociative adsorption, as the reaction changes (crystal: GaAs; face: (111)A-2×2; cover of the other sites: none; at two bonded surface atoms (bare Ga and bare As))", "what_changes": "the reaction", "about": "These values are gathered from the members' own records, and the series may have further members that aren't given here. A pair of members is compared in the methods that have both. The methods disagree on it if two put it in opposite orders, each by more than any stated margin, and it's otherwise too close to tell if one is within that margin. Signs are counted likewise. A percentage is null where the mean size is within the margin. Agreement between methods doesn't show that they're right.", "quantities": [{"quantity": "the barrier from the lowest earlier minimum on the surface to the saddle, in eV", "methods_and_checks": ["Plane-wave PAW DFT on slabs in the DFT code, with no zero-point terms. A learned potential proposed the structures, r²SCAN+rVV10 converged them, and any other method is a single point on those. This sort of step missed our check against measurements. Against 3 measured activation energies of hydrides' and HCl's sticking on Si(001) and Ge(001), with zero-point terms added and the lowest of our mechanisms for each, r²SCAN+rVV10 was off by 0.33 eV on average (98% of their mean size), and too low in each. On the same structures the error was 0.26 eV (77%) in HSE06-D3(BJ), 0.21 eV (62%) in rev-vdW-DF2, 0.19 eV (57%) in RPBE. An apparent activation energy of sticking is only a rough measure of the saddle's energy from the gas. RPBE has no dispersion term, so can put a state that dispersion binds, as it does a large adsorbed molecule, far too high. The methods' agreement is therefore also counted without it."], "members": [{"member": "Al(CH₃)₃(g) → Al(CH₃)₂* + CH₃*", "r²SCAN+rVV10": 0.14, "HSE06-D3(BJ)": 0.12, "rev-vdW-DF2": 0.16, "RPBE": 0.15, "ωB97M-V": 0.07}, {"member": "AsH₂C(CH₃)₃(g) → AsHC(CH₃)₃* + H*", "r²SCAN+rVV10": 1.14, "HSE06-D3(BJ)": 1.2, "rev-vdW-DF2": 1.12, "RPBE": 1.2, "ωB97M-V": 1.45}, {"member": "AsH₃(g) → AsH₂* + H*", "r²SCAN+rVV10": 1.05, "HSE06-D3(BJ)": 1.09, "rev-vdW-DF2": 1.05, "RPBE": 1.12, "ωB97M-V": 1.37}, {"member": "CBr₄(g) → CBr₃* + Br*", "note": "Its own record lists a doubt. One of its states has partly filled levels, and so no true spin state. Its reaction energy is for the product in which CBr₃ goes to the Ga atom and Br to the As atom, and its other values are for a path on which CBr₃ goes to the As atom and Br to the Ga atom.", "r²SCAN+rVV10": 0.26, "HSE06-D3(BJ)": 0.53, "rev-vdW-DF2": 0.21, "RPBE": 0.16}, {"member": "CCl₄(g) → CCl₃* + Cl*", "note": "Its own record lists a doubt. One of its states has partly filled levels, and so no true spin state. Its reaction energy is for the product in which CCl₃ goes to the Ga atom and Cl to the As atom, and its other values are for a path on which CCl₃ goes to the As atom and Cl to the Ga atom.", "r²SCAN+rVV10": 0.37, "HSE06-D3(BJ)": 0.67, "rev-vdW-DF2": 0.34, "RPBE": 0.39}, {"member": "Ga(CH₃)₃(g) → Ga(CH₃)₂* + CH₃*", "r²SCAN+rVV10": 0.04, "HSE06-D3(BJ)": 0.08, "rev-vdW-DF2": 0.18, "RPBE": 0.29, "ωB97M-V": 0.14}, {"member": "Ga(C₂H₅)₃(g) → Ga(C₂H₅)₂* + C₂H₅*", "r²SCAN+rVV10": 0.09, "HSE06-D3(BJ)": 0.1, "rev-vdW-DF2": 0.16, "RPBE": 0.3, "ωB97M-V": 0.18}, {"member": "GaCl₃(g) → GaCl₂* + Cl*", "note": "Its own record lists a doubt. In its lowest product a fragment is also bonded to a further atom of the surface, and other members may have missed such a form. Its reaction energy is for the product in which GaCl₂ goes to the Ga atom and Cl to the As atom, and its other values are for a path on which GaCl₂ goes to the As atom and Cl to the Ga atom.", "r²SCAN+rVV10": 0.12, "HSE06-D3(BJ)": 0.09, "rev-vdW-DF2": 0.13, "RPBE": 0.19, "ωB97M-V": 0.16}, {"member": "H₂O(g) → OH* + H*", "r²SCAN+rVV10": 1.25, "HSE06-D3(BJ)": 1.36, "rev-vdW-DF2": 1.23, "RPBE": 1.29, "ωB97M-V": 1.45}, {"member": "H₂S(g) → SH* + H*", "r²SCAN+rVV10": 0.65, "HSE06-D3(BJ)": 0.71, "rev-vdW-DF2": 0.66, "RPBE": 0.71, "ωB97M-V": 0.94}, {"member": "In(CH₃)₃(g) → In(CH₃)₂* + CH₃*", "note": "A path with no barrier was found."}, {"member": "PH₂C(CH₃)₃(g) → PHC(CH₃)₃* + H*", "r²SCAN+rVV10": 1.37, "HSE06-D3(BJ)": 1.43, "rev-vdW-DF2": 1.35, "RPBE": 1.4, "ωB97M-V": 1.64}, {"member": "PH₃(g) → PH₂* + H*", "r²SCAN+rVV10": 1.21, "HSE06-D3(BJ)": 1.26, "rev-vdW-DF2": 1.21, "RPBE": 1.24, "ωB97M-V": 1.51}, {"member": "Sb(CH₃)₃(g) → Sb(CH₃)₂* + CH₃*", "note": "Its value was withheld."}, {"member": "SiH₄(g) → SiH₃* + H*", "note": "Its own record lists a doubt. Its reaction energy is for the product in which SiH₃ goes to the Ga atom and H to the As atom, and its other values are for a path on which SiH₃ goes to the As atom and H to the Ga atom.", "r²SCAN+rVV10": 0.93, "HSE06-D3(BJ)": 0.92, "rev-vdW-DF2": 1.11, "RPBE": 1.27, "ωB97M-V": 1.12}, {"member": "Si₂H₆(g) → SiH₃* + SiH₃*", "r²SCAN+rVV10": 1.65, "HSE06-D3(BJ)": 1.58, "rev-vdW-DF2": 1.68, "RPBE": 1.83, "ωB97M-V": 1.77}, {"member": "Zn(CH₃)₂(g) → ZnCH₃* + CH₃*", "note": "Its own record lists a doubt.", "r²SCAN+rVV10": 0.12, "HSE06-D3(BJ)": 0.15, "rev-vdW-DF2": 0.29, "RPBE": 0.31, "ωB97M-V": 0.27}, {"member": "Zn(C₂H₅)₂(g) → ZnC₂H₅* + C₂H₅*", "note": "A path with no barrier was found."}], "agreement": {"margin": 0.03, "all methods but RPBE": {"on_each_member's_sign": {"agree": 15, "disagree": 0}, "on_each_pair's_order": {"agree": 90, "disagree": 6, "too_close_to_tell": 9}}, "all methods": {"on_each_member's_sign": {"agree": 15, "disagree": 0}, "on_each_pair's_order": {"agree": 84, "disagree": 9, "too_close_to_tell": 12}}, "HSE06-D3(BJ) against r²SCAN+rVV10": {"on_each_member's_sign": {"agree": 15, "disagree": 0}, "on_each_pair's_order": {"agree": 97, "disagree": 0, "too_close_to_tell": 8}, "mean_difference": 0.06, "mean_absolute_difference_as_percent_of_the_mean_size": 11.2, "mean_absolute_difference_in_changes_between_members_as_percent_of_their_mean_size": 16.2}, "rev-vdW-DF2 against r²SCAN+rVV10": {"on_each_member's_sign": {"agree": 15, "disagree": 0}, "on_each_pair's_order": {"agree": 91, "disagree": 3, "too_close_to_tell": 11}, "mean_difference": 0.0327, "mean_absolute_difference_as_percent_of_the_mean_size": 7.4, "mean_absolute_difference_in_changes_between_members_as_percent_of_their_mean_size": 12.2}, "ωB97M-V against r²SCAN+rVV10": {"on_each_member's_sign": {"agree": 13, "disagree": 0}, "on_each_pair's_order": {"agree": 68, "disagree": 3, "too_close_to_tell": 7}, "mean_difference": 0.178, "mean_absolute_difference_as_percent_of_the_mean_size": 25.1, "mean_absolute_difference_in_changes_between_members_as_percent_of_their_mean_size": 20.8}, "RPBE against r²SCAN+rVV10": {"on_each_member's_sign": {"agree": 15, "disagree": 0}, "on_each_pair's_order": {"agree": 86, "disagree": 8, "too_close_to_tell": 11}, "mean_difference": 0.0973, "mean_absolute_difference_as_percent_of_the_mean_size": 16.0, "mean_absolute_difference_in_changes_between_members_as_percent_of_their_mean_size": 19.4}}}, {"quantity": "the largest rise on the whole way from the reactants to the products, any desorption included, in eV", "methods_and_checks": ["Plane-wave PAW DFT on slabs in the DFT code, with no zero-point terms. A learned potential proposed the structures, r²SCAN+rVV10 converged them, and any other method is a single point on those. This sort of step missed our check against measurements. Against 3 measured activation energies of hydrides' and HCl's sticking on Si(001) and Ge(001), with zero-point terms added and the lowest of our mechanisms for each, r²SCAN+rVV10 was off by 0.33 eV on average (98% of their mean size), and too low in each. On the same structures the error was 0.26 eV (77%) in HSE06-D3(BJ), 0.21 eV (62%) in rev-vdW-DF2, 0.19 eV (57%) in RPBE. An apparent activation energy of sticking is only a rough measure of the saddle's energy from the gas. RPBE has no dispersion term, so can put a state that dispersion binds, as it does a large adsorbed molecule, far too high. The methods' agreement is therefore also counted without it."], "members": [{"member": "Al(CH₃)₃(g) → Al(CH₃)₂* + CH₃*", "r²SCAN+rVV10": 0.14, "HSE06-D3(BJ)": 0.12, "rev-vdW-DF2": 0.16, "RPBE": 0.4, "ωB97M-V": 0.07}, {"member": "AsH₂C(CH₃)₃(g) → AsHC(CH₃)₃* + H*", "r²SCAN+rVV10": 1.14, "HSE06-D3(BJ)": 1.2, "rev-vdW-DF2": 1.12, "RPBE": 1.24, "ωB97M-V": 1.45}, {"member": "AsH₃(g) → AsH₂* + H*", "r²SCAN+rVV10": 1.05, "HSE06-D3(BJ)": 1.09, "rev-vdW-DF2": 1.05, "RPBE": 1.16, "ωB97M-V": 1.37}, {"member": "CBr₄(g) → CBr₃* + Br*", "note": "Its own record lists a doubt. One of its states has partly filled levels, and so no true spin state. Its reaction energy is for the product in which CBr₃ goes to the Ga atom and Br to the As atom, and its other values are for a path on which CBr₃ goes to the As atom and Br to the Ga atom.", "r²SCAN+rVV10": 0.26, "HSE06-D3(BJ)": 0.53, "rev-vdW-DF2": 0.21, "RPBE": 0.45}, {"member": "CCl₄(g) → CCl₃* + Cl*", "note": "Its own record lists a doubt. One of its states has partly filled levels, and so no true spin state. Its reaction energy is for the product in which CCl₃ goes to the Ga atom and Cl to the As atom, and its other values are for a path on which CCl₃ goes to the As atom and Cl to the Ga atom.", "r²SCAN+rVV10": 0.37, "HSE06-D3(BJ)": 0.67, "rev-vdW-DF2": 0.34, "RPBE": 0.63}, {"member": "Ga(CH₃)₃(g) → Ga(CH₃)₂* + CH₃*", "r²SCAN+rVV10": 0.04, "HSE06-D3(BJ)": 0.08, "rev-vdW-DF2": 0.18, "RPBE": 0.57, "ωB97M-V": 0.14}, {"member": "Ga(C₂H₅)₃(g) → Ga(C₂H₅)₂* + C₂H₅*", "r²SCAN+rVV10": 0.09, "HSE06-D3(BJ)": 0.1, "rev-vdW-DF2": 0.16, "RPBE": 0.74, "ωB97M-V": 0.18}, {"member": "GaCl₃(g) → GaCl₂* + Cl*", "note": "Its own record lists a doubt. In its lowest product a fragment is also bonded to a further atom of the surface, and other members may have missed such a form. Its reaction energy is for the product in which GaCl₂ goes to the Ga atom and Cl to the As atom, and its other values are for a path on which GaCl₂ goes to the As atom and Cl to the Ga atom.", "r²SCAN+rVV10": 0.12, "HSE06-D3(BJ)": 0.09, "rev-vdW-DF2": 0.13, "RPBE": 0.19, "ωB97M-V": 0.16}, {"member": "H₂O(g) → OH* + H*", "r²SCAN+rVV10": 1.25, "HSE06-D3(BJ)": 1.36, "rev-vdW-DF2": 1.23, "RPBE": 1.29, "ωB97M-V": 1.45}, {"member": "H₂S(g) → SH* + H*", "r²SCAN+rVV10": 0.65, "HSE06-D3(BJ)": 0.71, "rev-vdW-DF2": 0.66, "RPBE": 0.71, "ωB97M-V": 0.94}, {"member": "In(CH₃)₃(g) → In(CH₃)₂* + CH₃*", "note": "A path with no barrier was found. The rise from the adsorbed complex is unknown."}, {"member": "PH₂C(CH₃)₃(g) → PHC(CH₃)₃* + H*", "r²SCAN+rVV10": 1.37, "HSE06-D3(BJ)": 1.43, "rev-vdW-DF2": 1.35, "RPBE": 1.4, "ωB97M-V": 1.64}, {"member": "PH₃(g) → PH₂* + H*", "r²SCAN+rVV10": 1.21, "HSE06-D3(BJ)": 1.26, "rev-vdW-DF2": 1.21, "RPBE": 1.24, "ωB97M-V": 1.51}, {"member": "Sb(CH₃)₃(g) → Sb(CH₃)₂* + CH₃*", "note": "Its value was withheld."}, {"member": "SiH₄(g) → SiH₃* + H*", "note": "Its own record lists a doubt. Its reaction energy is for the product in which SiH₃ goes to the Ga atom and H to the As atom, and its other values are for a path on which SiH₃ goes to the As atom and H to the Ga atom.", "r²SCAN+rVV10": 0.93, "HSE06-D3(BJ)": 0.92, "rev-vdW-DF2": 1.11, "RPBE": 1.4, "ωB97M-V": 1.12}, {"member": "Si₂H₆(g) → SiH₃* + SiH₃*", "r²SCAN+rVV10": 1.65, "HSE06-D3(BJ)": 1.58, "rev-vdW-DF2": 1.68, "RPBE": 2.1, "ωB97M-V": 1.77}, {"member": "Zn(CH₃)₂(g) → ZnCH₃* + CH₃*", "note": "Its own record lists a doubt.", "r²SCAN+rVV10": 0.12, "HSE06-D3(BJ)": 0.15, "rev-vdW-DF2": 0.29, "RPBE": 0.57, "ωB97M-V": 0.27}, {"member": "Zn(C₂H₅)₂(g) → ZnC₂H₅* + C₂H₅*", "note": "A path with no barrier was found. The rise from the adsorbed complex is unknown."}], "agreement": {"margin": 0.03, "all methods but RPBE": {"on_each_member's_sign": {"agree": 15, "disagree": 0}, "on_each_pair's_order": {"agree": 90, "disagree": 6, "too_close_to_tell": 9}}, "all methods": {"on_each_member's_sign": {"agree": 15, "disagree": 0}, "on_each_pair's_order": {"agree": 82, "disagree": 14, "too_close_to_tell": 9}}, "HSE06-D3(BJ) against r²SCAN+rVV10": {"on_each_member's_sign": {"agree": 15, "disagree": 0}, "on_each_pair's_order": {"agree": 97, "disagree": 0, "too_close_to_tell": 8}, "mean_difference": 0.06, "mean_absolute_difference_as_percent_of_the_mean_size": 11.2, "mean_absolute_difference_in_changes_between_members_as_percent_of_their_mean_size": 16.2}, "rev-vdW-DF2 against r²SCAN+rVV10": {"on_each_member's_sign": {"agree": 15, "disagree": 0}, "on_each_pair's_order": {"agree": 91, "disagree": 3, "too_close_to_tell": 11}, "mean_difference": 0.0327, "mean_absolute_difference_as_percent_of_the_mean_size": 7.4, "mean_absolute_difference_in_changes_between_members_as_percent_of_their_mean_size": 12.2}, "ωB97M-V against r²SCAN+rVV10": {"on_each_member's_sign": {"agree": 13, "disagree": 0}, "on_each_pair's_order": {"agree": 68, "disagree": 3, "too_close_to_tell": 7}, "mean_difference": 0.178, "mean_absolute_difference_as_percent_of_the_mean_size": 25.1, "mean_absolute_difference_in_changes_between_members_as_percent_of_their_mean_size": 20.8}, "RPBE against r²SCAN+rVV10": {"on_each_member's_sign": {"agree": 15, "disagree": 0}, "on_each_pair's_order": {"agree": 85, "disagree": 11, "too_close_to_tell": 9}, "mean_difference": 0.247, "mean_absolute_difference_as_percent_of_the_mean_size": 35.6, "mean_absolute_difference_in_changes_between_members_as_percent_of_their_mean_size": 37.1}}}, {"quantity": "the saddle's energy from the gas, in eV", "methods_and_checks": ["Plane-wave PAW DFT on slabs in the DFT code, with no zero-point terms. A learned potential proposed the structures, r²SCAN+rVV10 converged them, and any other method is a single point on those. This sort of step missed our check against measurements. Against 3 measured activation energies of hydrides' and HCl's sticking on Si(001) and Ge(001), with zero-point terms added and the lowest of our mechanisms for each, r²SCAN+rVV10 was off by 0.33 eV on average (98% of their mean size), and too low in each. On the same structures the error was 0.26 eV (77%) in HSE06-D3(BJ), 0.21 eV (62%) in rev-vdW-DF2, 0.19 eV (57%) in RPBE. An apparent activation energy of sticking is only a rough measure of the saddle's energy from the gas. RPBE has no dispersion term, so can put a state that dispersion binds, as it does a large adsorbed molecule, far too high. The methods' agreement is therefore also counted without it."], "members": [{"member": "Al(CH₃)₃(g) → Al(CH₃)₂* + CH₃*", "r²SCAN+rVV10": -0.75, "HSE06-D3(BJ)": -0.92, "rev-vdW-DF2": -0.45, "RPBE": 0.4, "ωB97M-V": -0.79}, {"member": "AsH₂C(CH₃)₃(g) → AsHC(CH₃)₃* + H*", "r²SCAN+rVV10": 0.38, "HSE06-D3(BJ)": 0.24, "rev-vdW-DF2": 0.53, "RPBE": 1.24, "ωB97M-V": 0.69}, {"member": "AsH₃(g) → AsH₂* + H*", "r²SCAN+rVV10": 0.63, "HSE06-D3(BJ)": 0.54, "rev-vdW-DF2": 0.74, "RPBE": 1.16, "ωB97M-V": 0.98}, {"member": "CBr₄(g) → CBr₃* + Br*", "note": "Its own record lists a doubt. One of its states has partly filled levels, and so no true spin state. Its reaction energy is for the product in which CBr₃ goes to the Ga atom and Br to the As atom, and its other values are for a path on which CBr₃ goes to the As atom and Br to the Ga atom.", "r²SCAN+rVV10": -0.36, "HSE06-D3(BJ)": -0.27, "rev-vdW-DF2": -0.32, "RPBE": 0.45}, {"member": "CCl₄(g) → CCl₃* + Cl*", "note": "Its own record lists a doubt. One of its states has partly filled levels, and so no true spin state. Its reaction energy is for the product in which CCl₃ goes to the Ga atom and Cl to the As atom, and its other values are for a path on which CCl₃ goes to the As atom and Cl to the Ga atom.", "r²SCAN+rVV10": -0.05, "HSE06-D3(BJ)": 0.15, "rev-vdW-DF2": -0.01, "RPBE": 0.63}, {"member": "Ga(CH₃)₃(g) → Ga(CH₃)₂* + CH₃*", "r²SCAN+rVV10": -0.63, "HSE06-D3(BJ)": -0.74, "rev-vdW-DF2": -0.35, "RPBE": 0.57, "ωB97M-V": -0.58}, {"member": "Ga(C₂H₅)₃(g) → Ga(C₂H₅)₂* + C₂H₅*", "r²SCAN+rVV10": -0.81, "HSE06-D3(BJ)": -0.99, "rev-vdW-DF2": -0.59, "RPBE": 0.74, "ωB97M-V": -0.81}, {"member": "GaCl₃(g) → GaCl₂* + Cl*", "note": "Its own record lists a doubt. In its lowest product a fragment is also bonded to a further atom of the surface, and other members may have missed such a form. Its reaction energy is for the product in which GaCl₂ goes to the Ga atom and Cl to the As atom, and its other values are for a path on which GaCl₂ goes to the As atom and Cl to the Ga atom.", "r²SCAN+rVV10": -1.7, "HSE06-D3(BJ)": -1.93, "rev-vdW-DF2": -1.39, "RPBE": -0.41, "ωB97M-V": -1.66}, {"member": "H₂O(g) → OH* + H*", "r²SCAN+rVV10": 0.72, "HSE06-D3(BJ)": 0.89, "rev-vdW-DF2": 0.85, "RPBE": 1.2, "ωB97M-V": 0.94}, {"member": "H₂S(g) → SH* + H*", "r²SCAN+rVV10": 0.2, "HSE06-D3(BJ)": 0.21, "rev-vdW-DF2": 0.3, "RPBE": 0.7, "ωB97M-V": 0.52}, {"member": "In(CH₃)₃(g) → In(CH₃)₂* + CH₃*", "note": "A path with no barrier was found."}, {"member": "PH₂C(CH₃)₃(g) → PHC(CH₃)₃* + H*", "r²SCAN+rVV10": 0.43, "HSE06-D3(BJ)": 0.34, "rev-vdW-DF2": 0.59, "RPBE": 1.32, "ωB97M-V": 0.74}, {"member": "PH₃(g) → PH₂* + H*", "r²SCAN+rVV10": 0.67, "HSE06-D3(BJ)": 0.63, "rev-vdW-DF2": 0.79, "RPBE": 1.2, "ωB97M-V": 1.04}, {"member": "Sb(CH₃)₃(g) → Sb(CH₃)₂* + CH₃*", "note": "Its value was withheld."}, {"member": "SiH₄(g) → SiH₃* + H*", "note": "Its own record lists a doubt. Its reaction energy is for the product in which SiH₃ goes to the Ga atom and H to the As atom, and its other values are for a path on which SiH₃ goes to the As atom and H to the Ga atom.", "r²SCAN+rVV10": 0.7, "HSE06-D3(BJ)": 0.59, "rev-vdW-DF2": 0.91, "RPBE": 1.4, "ωB97M-V": 0.85}, {"member": "Si₂H₆(g) → SiH₃* + SiH₃*", "r²SCAN+rVV10": 1.26, "HSE06-D3(BJ)": 0.99, "rev-vdW-DF2": 1.35, "RPBE": 2.1, "ωB97M-V": 1.29}, {"member": "Zn(CH₃)₂(g) → ZnCH₃* + CH₃*", "note": "Its own record lists a doubt.", "r²SCAN+rVV10": -0.37, "HSE06-D3(BJ)": -0.44, "rev-vdW-DF2": -0.05, "RPBE": 0.57, "ωB97M-V": -0.26}, {"member": "Zn(C₂H₅)₂(g) → ZnC₂H₅* + C₂H₅*", "note": "A path with no barrier was found."}], "agreement": {"margin": 0.03, "all methods but RPBE": {"on_each_member's_sign": {"agree": 14, "disagree": 1}, "on_each_pair's_order": {"agree": 96, "disagree": 6, "too_close_to_tell": 3}}, "all methods": {"on_each_member's_sign": {"agree": 9, "disagree": 6}, "on_each_pair's_order": {"agree": 84, "disagree": 19, "too_close_to_tell": 2}}, "HSE06-D3(BJ) against r²SCAN+rVV10": {"on_each_member's_sign": {"agree": 14, "disagree": 1}, "on_each_pair's_order": {"agree": 101, "disagree": 0, "too_close_to_tell": 4}, "mean_difference": -0.0687, "mean_absolute_difference_as_percent_of_the_mean_size": 20.4, "mean_absolute_difference_in_changes_between_members_as_percent_of_their_mean_size": 17.2}, "rev-vdW-DF2 against r²SCAN+rVV10": {"on_each_member's_sign": {"agree": 14, "disagree": 0, "too_close_to_tell": 1}, "on_each_pair's_order": {"agree": 101, "disagree": 0, "too_close_to_tell": 4}, "mean_difference": 0.172, "mean_absolute_difference_as_percent_of_the_mean_size": 26.7, "mean_absolute_difference_in_changes_between_members_as_percent_of_their_mean_size": 12.4}, "ωB97M-V against r²SCAN+rVV10": {"on_each_member's_sign": {"agree": 13, "disagree": 0}, "on_each_pair's_order": {"agree": 72, "disagree": 3, "too_close_to_tell": 3}, "mean_difference": 0.171, "mean_absolute_difference_as_percent_of_the_mean_size": 24.9, "mean_absolute_difference_in_changes_between_members_as_percent_of_their_mean_size": 18.2}, "RPBE against r²SCAN+rVV10": {"on_each_member's_sign": {"agree": 9, "disagree": 6}, "on_each_pair's_order": {"agree": 87, "disagree": 13, "too_close_to_tell": 5}, "mean_difference": 0.863, "mean_absolute_difference_as_percent_of_the_mean_size": 134.1, "mean_absolute_difference_in_changes_between_members_as_percent_of_their_mean_size": 40.7}}}, {"quantity": "the adsorption energy, in eV", "methods_and_checks": ["Plane-wave PAW DFT on slabs in the DFT code, with no zero-point terms. A learned potential proposed the structures, r²SCAN+rVV10 converged them, and any other method is a single point on those. This sort of step missed our check against measurements. Against 3 measured activation energies of hydrides' and HCl's sticking on Si(001) and Ge(001), with zero-point terms added and the lowest of our mechanisms for each, r²SCAN+rVV10 was off by 0.33 eV on average (98% of their mean size), and too low in each. On the same structures the error was 0.26 eV (77%) in HSE06-D3(BJ), 0.21 eV (62%) in rev-vdW-DF2, 0.19 eV (57%) in RPBE. An apparent activation energy of sticking is only a rough measure of the saddle's energy from the gas. RPBE has no dispersion term, so can put a state that dispersion binds, as it does a large adsorbed molecule, far too high. The methods' agreement is therefore also counted without it."], "members": [{"member": "Al(CH₃)₃(g) → Al(CH₃)₂* + CH₃*", "r²SCAN+rVV10": -0.89, "HSE06-D3(BJ)": -1.04, "rev-vdW-DF2": -0.61, "RPBE": 0.25, "ωB97M-V": -0.87}, {"member": "AsH₂C(CH₃)₃(g) → AsHC(CH₃)₃* + H*", "r²SCAN+rVV10": -0.76, "HSE06-D3(BJ)": -0.96, "rev-vdW-DF2": -0.6, "RPBE": 0.04, "ωB97M-V": -0.76}, {"member": "AsH₃(g) → AsH₂* + H*", "r²SCAN+rVV10": -0.42, "HSE06-D3(BJ)": -0.55, "rev-vdW-DF2": -0.31, "RPBE": 0.04, "ωB97M-V": -0.4}, {"member": "CBr₄(g) → CBr₃* + Br*", "note": "Its own record lists a doubt. One of its states has partly filled levels, and so no true spin state. Its reaction energy is for the product in which CBr₃ goes to the Ga atom and Br to the As atom, and its other values are for a path on which CBr₃ goes to the As atom and Br to the Ga atom.", "r²SCAN+rVV10": -0.62, "HSE06-D3(BJ)": -0.8, "rev-vdW-DF2": -0.53, "RPBE": 0.29}, {"member": "CCl₄(g) → CCl₃* + Cl*", "note": "Its own record lists a doubt. One of its states has partly filled levels, and so no true spin state. Its reaction energy is for the product in which CCl₃ goes to the Ga atom and Cl to the As atom, and its other values are for a path on which CCl₃ goes to the As atom and Cl to the Ga atom.", "r²SCAN+rVV10": -0.42, "HSE06-D3(BJ)": -0.52, "rev-vdW-DF2": -0.35, "RPBE": 0.24}, {"member": "Ga(CH₃)₃(g) → Ga(CH₃)₂* + CH₃*", "r²SCAN+rVV10": -0.67, "HSE06-D3(BJ)": -0.81, "rev-vdW-DF2": -0.53, "RPBE": 0.28, "ωB97M-V": -0.72}, {"member": "Ga(C₂H₅)₃(g) → Ga(C₂H₅)₂* + C₂H₅*", "r²SCAN+rVV10": -0.89, "HSE06-D3(BJ)": -1.09, "rev-vdW-DF2": -0.76, "RPBE": 0.44, "ωB97M-V": -1.0}, {"member": "GaCl₃(g) → GaCl₂* + Cl*", "note": "Its own record lists a doubt. In its lowest product a fragment is also bonded to a further atom of the surface, and other members may have missed such a form. Its reaction energy is for the product in which GaCl₂ goes to the Ga atom and Cl to the As atom, and its other values are for a path on which GaCl₂ goes to the As atom and Cl to the Ga atom.", "r²SCAN+rVV10": -1.82, "HSE06-D3(BJ)": -2.02, "rev-vdW-DF2": -1.52, "RPBE": -0.6, "ωB97M-V": -1.82}, {"member": "H₂O(g) → OH* + H*", "r²SCAN+rVV10": -0.53, "HSE06-D3(BJ)": -0.47, "rev-vdW-DF2": -0.38, "RPBE": -0.09, "ωB97M-V": -0.51}, {"member": "H₂S(g) → SH* + H*", "r²SCAN+rVV10": -0.45, "HSE06-D3(BJ)": -0.5, "rev-vdW-DF2": -0.36, "RPBE": -0.01, "ωB97M-V": -0.42}, {"member": "In(CH₃)₃(g) → In(CH₃)₂* + CH₃*", "r²SCAN+rVV10": -0.79, "HSE06-D3(BJ)": -0.96, "rev-vdW-DF2": -0.61, "RPBE": 0.23, "ωB97M-V": -0.85}, {"member": "PH₂C(CH₃)₃(g) → PHC(CH₃)₃* + H*", "r²SCAN+rVV10": -0.94, "HSE06-D3(BJ)": -1.09, "rev-vdW-DF2": -0.76, "RPBE": -0.08, "ωB97M-V": -0.9}, {"member": "PH₃(g) → PH₂* + H*", "r²SCAN+rVV10": -0.54, "HSE06-D3(BJ)": -0.64, "rev-vdW-DF2": -0.42, "RPBE": -0.05, "ωB97M-V": -0.47}, {"member": "Sb(CH₃)₃(g) → Sb(CH₃)₂* + CH₃*", "note": "Its own record lists a doubt. Its reaction energy is for the product in which Sb(CH₃)₂ goes to the As atom and CH₃ to the Ga atom, and its other values are for a path on which Sb(CH₃)₂ goes to the Ga atom and CH₃ to the As atom.", "r²SCAN+rVV10": -0.81, "HSE06-D3(BJ)": -1.07, "rev-vdW-DF2": -0.65, "RPBE": -0.04}, {"member": "SiH₄(g) → SiH₃* + H*", "note": "Its own record lists a doubt. Its reaction energy is for the product in which SiH₃ goes to the Ga atom and H to the As atom, and its other values are for a path on which SiH₃ goes to the As atom and H to the Ga atom.", "r²SCAN+rVV10": -0.23, "HSE06-D3(BJ)": -0.33, "rev-vdW-DF2": -0.19, "RPBE": 0.13, "ωB97M-V": -0.27}, {"member": "Si₂H₆(g) → SiH₃* + SiH₃*", "r²SCAN+rVV10": -0.39, "HSE06-D3(BJ)": -0.58, "rev-vdW-DF2": -0.33, "RPBE": 0.27, "ωB97M-V": -0.48}, {"member": "Zn(CH₃)₂(g) → ZnCH₃* + CH₃*", "note": "Its own record lists a doubt.", "r²SCAN+rVV10": -0.5, "HSE06-D3(BJ)": -0.59, "rev-vdW-DF2": -0.34, "RPBE": 0.26, "ωB97M-V": -0.52}, {"member": "Zn(C₂H₅)₂(g) → ZnC₂H₅* + C₂H₅*", "r²SCAN+rVV10": -0.64, "HSE06-D3(BJ)": -0.79, "rev-vdW-DF2": -0.49, "RPBE": 0.35, "ωB97M-V": -0.68}], "agreement": {"margin": 0.03, "all methods but RPBE": {"on_each_member's_sign": {"agree": 18, "disagree": 0}, "on_each_pair's_order": {"agree": 122, "disagree": 10, "too_close_to_tell": 21}}, "all methods": {"on_each_member's_sign": {"agree": 5, "disagree": 12, "too_close_to_tell": 1}, "on_each_pair's_order": {"agree": 57, "disagree": 68, "too_close_to_tell": 28}}, "HSE06-D3(BJ) against r²SCAN+rVV10": {"on_each_member's_sign": {"agree": 18, "disagree": 0}, "on_each_pair's_order": {"agree": 130, "disagree": 4, "too_close_to_tell": 19}, "mean_difference": -0.139, "mean_absolute_difference_as_percent_of_the_mean_size": 21.3, "mean_absolute_difference_in_changes_between_members_as_percent_of_their_mean_size": 22.1}, "rev-vdW-DF2 against r²SCAN+rVV10": {"on_each_member's_sign": {"agree": 18, "disagree": 0}, "on_each_pair's_order": {"agree": 129, "disagree": 1, "too_close_to_tell": 23}, "mean_difference": 0.143, "mean_absolute_difference_as_percent_of_the_mean_size": 20.9, "mean_absolute_difference_in_changes_between_members_as_percent_of_their_mean_size": 21.3}, "ωB97M-V against r²SCAN+rVV10": {"on_each_member's_sign": {"agree": 15, "disagree": 0}, "on_each_pair's_order": {"agree": 91, "disagree": 3, "too_close_to_tell": 11}, "mean_difference": -0.014, "mean_absolute_difference_as_percent_of_the_mean_size": 5.8, "mean_absolute_difference_in_changes_between_members_as_percent_of_their_mean_size": 15.4}, "RPBE against r²SCAN+rVV10": {"on_each_member's_sign": {"agree": 5, "disagree": 12, "too_close_to_tell": 1}, "on_each_pair's_order": {"agree": 67, "disagree": 55, "too_close_to_tell": 31}, "mean_difference": 0.792, "mean_absolute_difference_as_percent_of_the_mean_size": 115.8, "mean_absolute_difference_in_changes_between_members_as_percent_of_their_mean_size": 96.6}}}, {"quantity": "the reaction energy, in eV", "methods_and_checks": ["Plane-wave PAW DFT on slabs in the DFT code, with no zero-point terms. A learned potential proposed the structures, r²SCAN+rVV10 converged them, and any other method is a single point on those. This sort of step missed our check against measurements. Against 3 measured activation energies of hydrides' and HCl's sticking on Si(001) and Ge(001), with zero-point terms added and the lowest of our mechanisms for each, r²SCAN+rVV10 was off by 0.33 eV on average (98% of their mean size), and too low in each. On the same structures the error was 0.26 eV (77%) in HSE06-D3(BJ), 0.21 eV (62%) in rev-vdW-DF2, 0.19 eV (57%) in RPBE. An apparent activation energy of sticking is only a rough measure of the saddle's energy from the gas. RPBE has no dispersion term, so can put a state that dispersion binds, as it does a large adsorbed molecule, far too high. The methods' agreement is therefore also counted without it."], "members": [{"member": "Al(CH₃)₃(g) → Al(CH₃)₂* + CH₃*", "r²SCAN+rVV10": -1.33, "HSE06-D3(BJ)": -1.56, "rev-vdW-DF2": -0.98, "RPBE": -0.13, "ωB97M-V": -1.34}, {"member": "AsH₂C(CH₃)₃(g) → AsHC(CH₃)₃* + H*", "r²SCAN+rVV10": -0.62, "HSE06-D3(BJ)": -0.79, "rev-vdW-DF2": -0.39, "RPBE": 0.26, "ωB97M-V": -0.62}, {"member": "AsH₃(g) → AsH₂* + H*", "r²SCAN+rVV10": -0.51, "HSE06-D3(BJ)": -0.63, "rev-vdW-DF2": -0.29, "RPBE": 0.03, "ωB97M-V": -0.47}, {"member": "CBr₄(g) → CBr₃* + Br*", "note": "Its own record lists a doubt. One of its states has partly filled levels, and so no true spin state. Its reaction energy is for the product in which CBr₃ goes to the Ga atom and Br to the As atom, and its other values are for a path on which CBr₃ goes to the As atom and Br to the Ga atom.", "r²SCAN+rVV10": -1.24, "HSE06-D3(BJ)": -1.46, "rev-vdW-DF2": -1.01, "RPBE": 0.02}, {"member": "CCl₄(g) → CCl₃* + Cl*", "note": "Its own record lists a doubt. One of its states has partly filled levels, and so no true spin state. Its reaction energy is for the product in which CCl₃ goes to the Ga atom and Cl to the As atom, and its other values are for a path on which CCl₃ goes to the As atom and Cl to the Ga atom.", "r²SCAN+rVV10": -0.92, "HSE06-D3(BJ)": -1.02, "rev-vdW-DF2": -0.72, "RPBE": 0.15}, {"member": "Ga(CH₃)₃(g) → Ga(CH₃)₂* + CH₃*", "r²SCAN+rVV10": -1.23, "HSE06-D3(BJ)": -1.41, "rev-vdW-DF2": -0.89, "RPBE": 0.02, "ωB97M-V": -1.19}, {"member": "Ga(C₂H₅)₃(g) → Ga(C₂H₅)₂* + C₂H₅*", "r²SCAN+rVV10": -1.57, "HSE06-D3(BJ)": -1.81, "rev-vdW-DF2": -1.2, "RPBE": 0.08, "ωB97M-V": -1.55}, {"member": "GaCl₃(g) → GaCl₂* + Cl*", "note": "Its own record says why its value may be off, so it's left out here."}, {"member": "H₂O(g) → OH* + H*", "r²SCAN+rVV10": -0.24, "HSE06-D3(BJ)": -0.14, "rev-vdW-DF2": 0.0, "RPBE": 0.27, "ωB97M-V": -0.19}, {"member": "H₂S(g) → SH* + H*", "r²SCAN+rVV10": -0.68, "HSE06-D3(BJ)": -0.73, "rev-vdW-DF2": -0.45, "RPBE": -0.14, "ωB97M-V": -0.64}, {"member": "In(CH₃)₃(g) → In(CH₃)₂* + CH₃*", "r²SCAN+rVV10": -1.67, "HSE06-D3(BJ)": -1.86, "rev-vdW-DF2": -1.26, "RPBE": -0.31, "ωB97M-V": -1.63}, {"member": "PH₂C(CH₃)₃(g) → PHC(CH₃)₃* + H*", "r²SCAN+rVV10": -0.42, "HSE06-D3(BJ)": -0.57, "rev-vdW-DF2": -0.2, "RPBE": 0.45, "ωB97M-V": -0.42}, {"member": "PH₃(g) → PH₂* + H*", "r²SCAN+rVV10": -0.32, "HSE06-D3(BJ)": -0.41, "rev-vdW-DF2": -0.11, "RPBE": 0.2, "ωB97M-V": -0.28}, {"member": "Sb(CH₃)₃(g) → Sb(CH₃)₂* + CH₃*", "note": "Its own record lists a doubt. Its reaction energy is for the product in which Sb(CH₃)₂ goes to the As atom and CH₃ to the Ga atom, and its other values are for a path on which Sb(CH₃)₂ goes to the Ga atom and CH₃ to the As atom.", "r²SCAN+rVV10": -0.45, "HSE06-D3(BJ)": -0.72, "rev-vdW-DF2": -0.25, "RPBE": 0.67}, {"member": "SiH₄(g) → SiH₃* + H*", "note": "Its own record lists a doubt. Its reaction energy is for the product in which SiH₃ goes to the Ga atom and H to the As atom, and its other values are for a path on which SiH₃ goes to the As atom and H to the Ga atom.", "r²SCAN+rVV10": -0.13, "HSE06-D3(BJ)": -0.25, "rev-vdW-DF2": 0.06, "RPBE": 0.34, "ωB97M-V": -0.09}, {"member": "Si₂H₆(g) → SiH₃* + SiH₃*", "r²SCAN+rVV10": -0.33, "HSE06-D3(BJ)": -0.57, "rev-vdW-DF2": -0.13, "RPBE": 0.57, "ωB97M-V": -0.39}, {"member": "Zn(CH₃)₂(g) → ZnCH₃* + CH₃*", "note": "Its own record lists a doubt.", "r²SCAN+rVV10": -1.72, "HSE06-D3(BJ)": -1.87, "rev-vdW-DF2": -1.2, "RPBE": -0.55, "ωB97M-V": -1.59}, {"member": "Zn(C₂H₅)₂(g) → ZnC₂H₅* + C₂H₅*", "r²SCAN+rVV10": -2.0, "HSE06-D3(BJ)": -2.19, "rev-vdW-DF2": -1.46, "RPBE": -0.55, "ωB97M-V": -1.9}], "agreement": {"margin": 0.03, "all methods but RPBE": {"on_each_member's_sign": {"agree": 15, "disagree": 1, "too_close_to_tell": 1}, "on_each_pair's_order": {"agree": 125, "disagree": 4, "too_close_to_tell": 7}}, "all methods": {"on_each_member's_sign": {"agree": 5, "disagree": 9, "too_close_to_tell": 3}, "on_each_pair's_order": {"agree": 100, "disagree": 26, "too_close_to_tell": 10}}, "HSE06-D3(BJ) against r²SCAN+rVV10": {"on_each_member's_sign": {"agree": 17, "disagree": 0}, "on_each_pair's_order": {"agree": 127, "disagree": 3, "too_close_to_tell": 6}, "mean_difference": -0.154, "mean_absolute_difference_as_percent_of_the_mean_size": 18.3, "mean_absolute_difference_in_changes_between_members_as_percent_of_their_mean_size": 13.8}, "rev-vdW-DF2 against r²SCAN+rVV10": {"on_each_member's_sign": {"agree": 15, "disagree": 1, "too_close_to_tell": 1}, "on_each_pair's_order": {"agree": 130, "disagree": 1, "too_close_to_tell": 5}, "mean_difference": 0.288, "mean_absolute_difference_as_percent_of_the_mean_size": 31.9, "mean_absolute_difference_in_changes_between_members_as_percent_of_their_mean_size": 17.1}, "ωB97M-V against r²SCAN+rVV10": {"on_each_member's_sign": {"agree": 14, "disagree": 0}, "on_each_pair's_order": {"agree": 87, "disagree": 1, "too_close_to_tell": 3}, "mean_difference": 0.0336, "mean_absolute_difference_as_percent_of_the_mean_size": 4.8, "mean_absolute_difference_in_changes_between_members_as_percent_of_their_mean_size": 6.6}, "RPBE against r²SCAN+rVV10": {"on_each_member's_sign": {"agree": 5, "disagree": 9, "too_close_to_tell": 3}, "on_each_pair's_order": {"agree": 108, "disagree": 20, "too_close_to_tell": 8}, "mean_difference": 0.986, "mean_absolute_difference_as_percent_of_the_mean_size": 109.0, "mean_absolute_difference_in_changes_between_members_as_percent_of_their_mean_size": 61.8}}}]}